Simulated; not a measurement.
{"formula": "ReBr2Cl2", "space_group": "C2/m", "property": "refractive index and optical absorption", "method": {"name": "r²SCAN+rVV10 by independent particles, moved to HSE06's gap, without excitons, local fields, phonons or spin–orbit coupling", "program": "dft", "known_error": "We have no test on magnets, and in our tests on 54 other crystals with direct gaps over 1.2 eV, it missed the refractive index measured below the gap by 3% on average."}, "notes": ["In a magnet one shift for all transitions is crude, and those within an ion's own shell, which colour many such crystals, are missing. Local fields would lower the index and the absorption most for light polarised perpendicular to its chains. If p, d or f levels of Re form a band edge, spin–orbit coupling mixes them, which can brighten a weak or forbidden transition, though not one that parity forbids.", "Spin–orbit coupling, which is left out, may change the gap and this spectrum.", "The onsets share the error of HSE06's gap. In our one test on a magnet of a 4d or 5d metal HSE06's gap was about 2 eV wider than the measured one, and in 44 magnetic insulators of 3d metals it missed by 0.7 eV on average.", "The remaining notes are on the crystal's structure and ground state.", "The crystal's structure is within 0.1 Å of space group Immm.", "Without a U, the gap in r²SCAN+rVV10 of a compound with moments on an open d shell can be several times too narrow.", "With spin–orbit coupling a gap in r²SCAN+rVV10 is usually too narrow, so it needn't be nearer the real one than the gap without.", "The magnetic orders were compared without spin–orbit coupling, which is strong on Re, and can change which is lowest.", "r²SCAN+rVV10 can choose the wrong magnetic order, or give one to a crystal that really has none."], "values": {"refractive_index_at_long_wavelengths": 2.44, "electronic_permittivity": 5.94, "refractive_index_at_589_nm": 2.75, "refractive_index_at_589_nm_by_polarisation": {"nearly perpendicular to the bc plane": 2.52, "at 4° from c": 2.71, "along b": 3.01}, "birefringence_at_long_wavelengths": 0.316, "birefringence_at_589_nm": 0.494, "abbe_number": null, "onset_of_direct_absorption_at_1_per_μm_eV": 2.38, "onset_above_band_gap_eV": 0.28, "onset_of_direct_absorption_at_10_per_μm_eV": 2.55, "direct_absorption_at_589_nm_per_μm": 0, "efficiency_of_an_ideal_solar_cell_0.5_μm_thick_by_direct_absorption_percent": 13.3}, "structure": {"cell": {"a": 12.187, "b": 6.679, "c": 7.95, "beta": 130.53}, "sites": [["Re", "4g", 0, 0.2045, 0], ["Br", "4i", 0.2227, 0, 0.2207], ["Br", "4i", 0.3163, 0, 0.8179], ["Cl", "8j", 0.001, 0.2334, 0.2898]], "relaxed_in": "r²SCAN+rVV10", "starting_structure": "a calculated one from the Open Quantum Materials Database"}, "ground_state": {"method": "r²SCAN+rVV10", "program": "dft", "energy_above_hull_meV_per_atom": 0, "magnetic_order": "antiferromagnetic"}, "notes_on_the_results": {"notes": ["Every transition is moved up by 1.01 eV, which makes the least direct gap 2.30 eV, as in HSE06. The band gap in HSE06 is 2.10 eV, and without phonons nothing is absorbed between the two.", "The transition across r²SCAN+rVV10's least direct gap is forbidden or nearly so: its Kane energy 2|p|²/m is under 0.01 eV. The first transition at that point whose mean Kane energy is 1 eV or more lies 1.58 eV higher.", "The polarisations' onsets lie close together: their spread, from where one reaches 1 per μm to where all do, is 0.07 eV.", "Up to 9 eV, the mean ε₂, smoothed by 0.1 eV, has peaks of 5.8 at 2.7 eV, 6.0 at 4.5 eV and 7.7 at 6.5 eV.", "The mean index rises by 0.7160 from 656 to 486 nm, for an Abbe number of 2.5, which doesn't count, since the crystal absorbs at or near those wavelengths.", "Sunlight (AM1.5G) offers 12.5 mA/cm² above the band gap of 2.10 eV, of which a film 500 nm thick on a mirror, with no reflection at its front, absorbs 8.1 by direct transitions. With only the radiative loss of a perfect absorber with that gap, a film's efficiency would be 13.3%."]}, "run_times": {"this_property": ["HSE06 single point with band energies (20 atoms, 18 k-points, bands at 5 k-points, spin-polarised): 42 s on 16 vCPUs (AMD EPYC).", "r²SCAN+rVV10 single point with independent-particle optics (20 atoms, 80 k-points, 40-point k-mesh for the optics, 196 bands, k·p interpolation between the k-points, spin-polarised): 74 s on 16 vCPUs (Intel Xeon).", "r²SCAN+rVV10 single point with independent-particle optics (20 atoms, 80 k-points, 1 k-point for the optics, 50 empty bands, spin-polarised): 31 s on 16 vCPUs (Intel Xeon).", "Together these used 39 vCPU-minutes."]}}